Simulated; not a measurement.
{"formula": "SrPb2O2Te", "space_group": "P2_1/m", "property": "refractive index and optical absorption", "method": {"name": "r²SCAN+rVV10 by independent particles, moved to HSE06's gap, without excitons, local fields, phonons or spin–orbit coupling", "program": "dft", "known_error": "In our tests on 54 crystals with direct gaps over 1.2 eV, it missed the refractive index measured below the gap by 3% on average, while Abbe numbers were about a quarter too high, and absorption near the edge was often only half the measured."}, "notes": ["If p, d or f levels of Pb and Te form a band edge, spin–orbit coupling mixes them, which can brighten a weak or forbidden transition, though not one that parity forbids, and can shrink the spread between polarisations.", "The onsets share the error of HSE06's gap. In our tests on 56 compounds of Tl, Pb or Bi, HSE06 without spin–orbit coupling missed the measured gap by 0.5 eV on average, and was usually too wide.", "Coordinates of k are in the reciprocal axes of the conventional cell.", "The remaining notes are on the crystal's structure and ground state.", "Without spin–orbit coupling, the gap in r²SCAN+rVV10 of a compound of Pb, Bi or Po can be far wider than the real one, as it is in PbTe and Bi₂Te₃.", "With spin–orbit coupling a gap in r²SCAN+rVV10 is usually too narrow, so it needn't be nearer the real one than the gap without."], "caution": "Some of these results are doubtful; see the notes after them.", "values": {"refractive_index_at_long_wavelengths": 2.77, "electronic_permittivity": 7.69, "refractive_index_at_589_nm": 3.32, "refractive_index_at_589_nm_by_polarisation": {"along b": 2.92, "at 5° from c": 3.16, "nearly perpendicular to the bc plane": 3.82}, "birefringence_at_long_wavelengths": 0.371, "birefringence_at_589_nm": 0.9, "abbe_number": null, "onset_of_direct_absorption_at_1_per_μm_eV": 2.25, "onset_above_band_gap_eV": 0.36, "onset_of_direct_absorption_at_10_per_μm_eV": 2.41, "direct_absorption_at_589_nm_per_μm": 0.57, "efficiency_of_an_ideal_solar_cell_0.5_μm_thick_by_direct_absorption_percent": 16.9}, "structure": {"cell": {"a": 7.066, "b": 6.018, "c": 7.171, "beta": 105.67}, "sites": [["Sr", "2e", 0.058, 0.25, 0.3502], ["Pb", "2e", 0.3113, 0.25, 0.8695], ["Pb", "2e", 0.5813, 0.25, 0.4104], ["O", "4f", 0.2123, 0.0039, 0.6324], ["Te", "2e", 0.7727, 0.25, 0.8469]], "relaxed_in": "r²SCAN+rVV10", "starting_structure": "a calculated one from the Alexandria database"}, "ground_state": {"method": "r²SCAN+rVV10", "program": "dft", "energy_above_hull_meV_per_atom": 0, "magnetic_order": "none"}, "notes_on_the_results": {"notes": ["Every transition is moved up by 0.27 eV, which makes the least direct gap 1.93 eV, as in HSE06. The band gap in HSE06 is 1.89 eV, and without phonons nothing is absorbed between the two.", "The transition across r²SCAN+rVV10's least direct gap, at a point near k = (0.5, 0.14, −0.5), is forbidden or nearly so: its Kane energy 2|p|²/m is under 0.01 eV. The first transition at that point whose mean Kane energy is 1 eV or more lies 0.45 eV higher.", "Direct absorption that is under 1 per μm, but can still matter in a thick piece, begins at the least direct gap of 1.93 eV.", "Some polarisation reaches 1 per μm at 2.19 eV, and at 2.36 eV all of them do, a spread of 0.16 eV. The first polarisation lies nearly perpendicular to the bc plane and the last at 5° from c, 76° apart.", "Up to 9 eV, the mean ε₂, smoothed by 0.1 eV, has a peak of 12 at 3.7 eV.", "Light of 589 nm lies above the direct gap, so the index there is the real part of a complex one, which we haven't tested and which can change fast with the wavelength. The mean index rises by 0.5669 from 656 to 486 nm, for an Abbe number of 4.1, which doesn't count, since the crystal absorbs at or near those wavelengths.", "Sunlight (AM1.5G) offers 17.3 mA/cm² above the band gap of 1.89 eV, of which a film 500 nm thick on a mirror, with no reflection at its front, absorbs 11.7. With only the radiative loss of a perfect absorber with that gap, a film's efficiency would be 16.9%.", "Spin–orbit coupling, which is left out, narrows the least direct gap by 0.21 eV, and may move the onsets by as much. The absorption at 589 nm could then be much stronger."]}, "run_times": {"this_property": ["HSE06 single point with band energies (12 atoms, 36 k-points, bands at 9 k-points): 20 s on 16 vCPUs (AMD EPYC).", "r²SCAN+rVV10 single point with independent-particle optics (12 atoms, 60 k-points, 30-point k-mesh for the optics, 131 bands, k·p interpolation between the k-points): 92 s on 4 vCPUs (Intel Xeon).", "r²SCAN+rVV10 single point with independent-particle optics (12 atoms, 60 k-points, 1 k-point for the optics, 32 empty bands): 44 s on 4 vCPUs (Intel Xeon).", "Together these used 14 vCPU-minutes."]}}